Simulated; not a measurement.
{"formula": "C28H22Cl2CuN6O2S2", "space_group": "P-1", "property": "orbital make-up of the electronic states", "method": {"name": "r²SCAN+rVV10, with Löwdin's projections of the states", "program": "our DFT code", "known_error": "In our tests on 61 crystals, our DFT code and VASP agreed within 0.05 eV on a centre and 1 point on a share nine times in ten, but another choice of orbitals often changes a share by 10 to 60% of itself, and typically moves a centre by 0.1 eV, or by 0.3 for an early metal's d and 0.7 for a metal's p."}, "notes": ["Our DFT code projects the states on free atoms' orbitals, made orthogonal by Löwdin's method, and our own script averages over energy, so counts and shares are approximate.", "A shell's centre is the mean energy of the middle 80% of its filled states, over all its element's atoms, and its marks are the means around their 10% and 90% points. Its count includes its share of the bonds, so a formally empty shell has one too.", "What a shell has below the lowest energy that is counted, as in the 2s bands of N, O and F, is left out, so its count can be short.", "Energies are from the valence-band top, and states are counted down to −12 eV. A shell may have gaps between its marks, so its centre is a mean and needn't be a level. Weight in a distant band can pull a mark far out, and the centre too.", "The shares of the highest filled and the lowest empty state are means over any states that are degenerate with them. Those within 0.3 eV can differ, since a flatter band nearby can outweigh that state.", "The rest of the states lies in shells that aren't named, such as most elements' outer s, or in no orbital, as between the atoms. Most metals' empty p shells aren't projected on, so their neighbours' counts and shares take in part of that weight.", "The remaining notes are on the crystal's structure and ground state.", "r²SCAN binds monovalent Cu in halides too weakly against divalent Cu and the metal, by 0.3 to 0.5 eV for each Cu atom in our tests against measurement. So it makes the real CuCl, CuBr and CuI unstable, and halides with less Cu too stable.", "Without a U, the gap in r²SCAN+rVV10 of a compound with moments on an open d shell can be several times too narrow.", "r²SCAN+rVV10 can choose the wrong magnetic order, or give one to a crystal that really has none."], "caution": "The crystal's structure or ground state is in some doubt; see the notes after the results.", "structure": {"cell": {"a": 8.006, "b": 8.361, "c": 10.792, "alpha": 77.99, "beta": 75.22, "gamma": 72.41}, "sites": [["Cu", "1a", 0, 0, 0], ["C", "2i", 0.006, 0.7211, 0.6986], ["C", "2i", 0.0621, 0.2607, 0.516], ["C", "2i", 0.0899, 0.7047, 0.8813], ["C", "2i", 0.0911, 0.1877, 0.4045], ["C", "2i", 0.1538, 0.1764, 0.6137], ["C", "2i", 0.2034, 0.6347, 0.0603], ["C", "2i", 0.2151, 0.0304, 0.3906], ["C", "2i", 0.2454, 0.651, 0.1743], ["C", "2i", 0.2756, 0.0193, 0.6], ["C", "2i", 0.3074, 0.9473, 0.4883], ["C", "2i", 0.3452, 0.5108, 0.2414], ["C", "2i", 0.3632, 0.344, 0.078], ["C", "2i", 0.3889, 0.5187, 0.3662], ["C", "2i", 0.4051, 0.3561, 0.1903], ["O", "2i", 0.0924, 0.5663, 0.6968], ["N", "2i", 0, 0.1963, 0.2054], ["N", "2i", 0.1055, 0.7578, 0.9849], ["N", "2i", 0.2625, 0.4824, 0.0159], ["H", "2i", 0.033, 0.6169, 0.4748], ["H", "2i", 0.1326, 0.2323, 0.7003], ["H", "2i", 0.1969, 0.7737, 0.2074], ["H", "2i", 0.2397, 0.978, 0.3018], ["H", "2i", 0.3457, 0.9563, 0.6775], ["H", "2i", 0.3384, 0.6463, 0.3919], ["H", "2i", 0.3291, 0.4337, 0.4445], ["H", "2i", 0.407, 0.8273, 0.4768], ["H", "2i", 0.4039, 0.228, 0.0355], ["H", "2i", 0.4664, 0.5226, 0.6398], ["H", "2i", 0.4848, 0.2438, 0.2391], ["S", "2i", 0.197, 0.4907, 0.8663], ["Cl", "2i", 0.2799, 0.0397, 0.9269]], "relaxed_in": "r²SCAN+rVV10", "starting_structure": "a measured one from the Crystallography Open Database"}, "values": {"filled_shells": {"Cu 3d": {"electrons_per_atom": 9.3, "centre_eV": -2.35, "lower_mark_eV": -4.2, "upper_mark_eV": -1.0}, "C 2p": {"electrons_per_atom": 2.7, "centre_eV": -5.32, "lower_mark_eV": -9.6, "upper_mark_eV": -1.6}, "O 2p": {"electrons_per_atom": 4.6, "centre_eV": -4.35, "lower_mark_eV": -8.1, "upper_mark_eV": -1.6}, "N 2p": {"electrons_per_atom": 3.4, "centre_eV": -5.11, "lower_mark_eV": -10.0, "upper_mark_eV": -1.2}, "H 1s": {"electrons_per_atom": 0.7, "centre_eV": -5.95, "lower_mark_eV": -9.8, "upper_mark_eV": -3.4}, "S 3p": {"electrons_per_atom": 3.6, "centre_eV": -4.06, "lower_mark_eV": -8.6, "upper_mark_eV": -1.3}, "Cl 3p": {"electrons_per_atom": 5.6, "centre_eV": -1.54, "lower_mark_eV": -3.4, "upper_mark_eV": -0.7}}, "shares_within_0.3_eV_of_the_valence_band_top_percent": {"Cl 3p": 44, "Cu 3d": 28, "N 2p": 16, "S 3p": 3, "C 2p": 1, "the rest": 7}, "shares_within_0.3_eV_of_the_conduction_band_bottom_percent": {"Cu 3d": 52, "Cl 3p": 27, "N 2p": 10, "S 3p": 2, "C 2p": 1, "the rest": 7}, "shares_of_the_highest_filled_state_percent": {"Cl 3p": 45, "Cu 3d": 28, "N 2p": 16, "S 3p": 3, "C 2p": 1, "the rest": 7}, "shares_of_the_lowest_empty_state_percent": {"Cu 3d": 53, "Cl 3p": 26, "N 2p": 10, "S 3p": 2, "C 2p": 1, "the rest": 8}, "other_spins_edge_below_the_valence_band_top_eV": 0.53, "other_spins_edge_above_the_conduction_band_bottom_eV": 0.99, "top_and_bottom_have_opposite_spins": true}, "ground_state": {"method": "r²SCAN+rVV10", "program": "our DFT code", "energy_above_hull_meV_per_atom": 239, "magnetic_order": "ferromagnetic", "kind_of_order_is_decided_in_this_method": false}, "notes_on_the_results": {"notes": ["The remaining notes are on the crystal's structure and ground state.", "Its volume ends 6% smaller than in the measured structure from which it began. The calculation leaves out thermal and zero-point expansion.", "The magnetic order is undecided, since the lowest states are too close to rank with confidence. The spins lie 8.0 Å or more apart and hardly couple, so they would be paramagnetic at all but the lowest temperatures.", "The gap depends on the order: in r²SCAN+rVV10 and on the same k-points, another state, with opposed spins and no net moment, has a gap that is 0.07 eV wider."]}, "run_times": {"this_property": ["Our DFT code, r²SCAN+rVV10 single point with density of states (63 atoms, 48 k-points, 336-point k-mesh for the density of states, spin-polarised): 6.5 min on 16 vCPUs (AMD EPYC)."]}}